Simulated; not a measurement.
{"formula": "FeCoAlGe", "space_group": "F-43m", "property": "optical response and colour of a metal", "method": {"name": "r²SCAN", "program": "dft", "known_error": "In our tests on 21 metals, its reflectance near 633 nm missed the measured one by 4 percentage points in the median, but by 19 to 28 in copper, TiN and AuAl₂, and in an earlier test by 38 in VN."}, "notes": ["The spectrum is that of independent particles, without local fields or spin–orbit coupling. The free electrons' damping isn't calculated, but taken as 0.1 eV. The transitions between bands are smeared by 0.1 eV, and their lifetimes, which would smooth peaks and dips, are left out.", "A reflectance is a flat surface's at normal incidence, and the colour is that of its mirror reflection in daylight. They and ε are means over polarisations. The film is free-standing and has that mean ε, and the sunlight is AM1.5G. The sphere is far smaller than the wavelength, and a value for a range is a mean over photon energy.", "These are the figures of the magnetic order that is given, and can change much with that order. The plasma energy and colour can be far off if the moments are false. Its magnetic order, with its orbitals, has less symmetry than the structure, and so adds to any difference between polarisations. Domains, or warmth, would average that part out.", "The lowest plasmon is taken as the first energy at which ε₁ rises through zero with an ε₂ under 2, or under 5 if that zero is sharp. The strongest peak of energy loss can lie far higher. Over 8 eV ε₁ often grazes zero, so the plasmon can be many eV wide, and another zero could have counted. Its energy hasn't been tested against measurement.", "The remaining notes are on the crystal's structure and ground state.", "r²SCAN puts the magnetic metals Cr, Fe and Co too low in energy beside many of their compounds, so one that has been made can seem unstable, most of all where that element is among its competing phases.", "r²SCAN can give a metal moments that are too large, or that the real one lacks, and can choose the wrong order."], "caution": "The crystal's structure or ground state is in some doubt; see the notes after the results.", "values": {"unscreened_plasma_energy_of_free_electrons_eV": 3.56, "polarisation_of_plasmon_and_onset": "in the direction in which the crystal conducts best", "lowest_plasmon_eV": 20.36, "interband_onset_eV": null, "reflectance_percent": {"450 nm": 45, "550 nm": 49, "633 nm": 54, "650 nm": 54}, "permittivity_at_633_nm": {"ε1": 0.51, "ε2": 21}, "interband_ε2": {"0.5 eV": 26, "0.75 eV": 23, "1 eV": 23, "1.25 eV": 24, "1.5 eV": 27, "2 eV": 20, "3 eV": 9.0, "5 eV": 8.2}, "colour_CIELAB": {"L*": 76, "a*": 3, "b*": 6, "C*": 7}, "sunlight_absorbed_by_an_opaque_piece_percent": 49, "daylight_through_a_10_nm_film_percent": 28, "width_of_hyperbolic_range_eV": null, "absorption_of_a_small_sphere_in_water_um2_per_um3": {"400 to 700 nm": 18, "700 to 1350 nm": 4.6}, "mean_interband_ε2_from_800_to_2500_nm": 24}, "structure": {"cell": {"a": 5.692}, "sites": [["Fe", "4a", 0, 0, 0], ["Co", "4b", 0.5, 0.5, 0.5], ["Al", "4c", 0.25, 0.25, 0.25], ["Ge", "4d", 0.75, 0.75, 0.75]], "relaxed_in": "r²SCAN", "starting_structure": "a calculated one from the Alexandria database"}, "ground_state": {"method": "r²SCAN", "program": "dft", "energy_above_hull_meV_per_atom": 160, "magnetic_order": "antiferromagnetic"}, "notes_on_the_results": {"notes": ["The free electrons' plasma energy is 3.56 eV (3.9 along c, 3.4 along a and 3.4 along b). The plasmon is given for light polarised in the direction in which the crystal conducts best. That polarisation's ε₁ first rises through zero at 0.79 eV, but with an ε₂ of 29 that is too damped to count as a plasmon. The lowest zero that is sharp, or has little loss, is the plasmon at 20.36 eV.", "Up to 8 eV, the mean ε₂ of the transitions between bands has local peaks of 26 at 0.5 eV, 27 at 1.5 eV, 14 at 6.2 eV and 22 at 7.1 eV. For light polarised in the direction in which the crystal conducts best, the ε₂ of the transitions between bands is already over 1 at 0.3 eV, the lowest energy that is looked at, so no onset is given. A clear window, in which it stays under 1 just above the plasmon, is looked for only where the plasmon lies under 5 eV.", "At 633 nm, by axis, ε is −0.81 + 20i along c, 1.2 + 22i along b and 1.2 + 22i along a.", "Between 0.5 and 5 eV, a small sphere of it in water absorbs with its most prominent peak at 3.16 eV, where its cross-section for each volume is 29 μm² per μm³ and ε is 0.32 + 8.3i for the polarisation that absorbs most. The sphere's plasmon needs ε₁ near −3.5 and a small ε₂.", "From 2.57 eV to 3.09 eV, ε₁ is negative for one polarisation and positive for another, and that is the widest of several such stretches. But to count as hyperbolic it has to be larger in size than ε₂ in both, and no such range is 0.05 eV wide. Within that stretch it comes nearest at 2.94 eV, where ε is −1.4 + 10i along c and 1.4 + 9.5i along b.", "The order of its spins splits polarisations that the structure makes alike, so its contrast between polarisations and any hyperbolic range may owe something to that order, and aren't given as values.", "The remaining notes are on the crystal's structure and ground state.", "In its magnetic order, a distortion strains the crystal by up to 1.8%, which is averaged out in the structure that is given."]}, "run_times": {"this_property": ["r²SCAN single point with independent-particle optics (8 atoms, 972 k-points, 486-point k-mesh for the optics, 102 bands, k·p interpolation between the k-points, spin-polarised): 2.5 min on 4 vCPUs (AMD EPYC)."]}}